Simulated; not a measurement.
{"formula": "Bi3ScS6", "space_group": "R-3", "property": "Seebeck coefficient against doping and temperature", "of": {"carriers": "electrons"}, "method": {"name": "Boltzmann equation at a constant relaxation time, on HSE06's bands with spin–orbit coupling, as our own script fitted them to its levels and r²SCAN's", "program": "The DFT code and BoltzTraP2 26.3.1", "known_error": "In our only tests with gaps over 1 eV in r²SCAN, on three oxides and TiCoSb, whose gaps reach 2.2 eV, it fell short of all 14 measured coefficients, typically by a third. Our checks add no k-points between the lines that a note describes, so a value can occasionally be off by several times what they show, above all where many bands cross near an edge, as in a supercell."}, "notes": ["Each mass is that of one parabolic band with as many electrons and the same conductivity or Seebeck coefficient.", "The values without an axis are for grains of all orientations side by side.", "While one sign of carrier conducts, the coefficient depends on how the relaxation time changes with energy, and not on its length. The second set of values has scattering in proportion to the density of states, which in doped crystals missed measurements by more, nearly always falling short, and sometimes had the wrong sign.", "The highest power factor is sought among the dopings of 10¹⁷ to 10²¹ per cm³ that give the coefficient the carriers' own sign, and leave the Fermi level within 0.5 eV of the gap.", "Doping only moves the Fermi level in the static crystal's bands, which is crude at 10²¹ per cm³. Phonon drag and polarons are left out, and whether the crystal can be so doped or so heated isn't calculated.", "The remaining notes are on the crystal's structure and ground state.", "Without spin–orbit coupling, the gap in r²SCAN+rVV10 of a compound of Pb, Bi or Po can be far wider than the real one, as it is in PbTe and Bi₂Te₃.", "With spin–orbit coupling a gap in r²SCAN+rVV10 is usually too narrow, so it needn't be nearer the real one than the gap without."], "values": {"net_doping_per_cm3": [1e+18, 1e+19, 1e+20, 1e+21], "seebeck_coefficient_microvolt_per_K": {"300 K": [-606, -409, -216, -45], "600 K": [-669, -471, -273, -75], "900 K": [-698, -500, -301, -101]}, "seebeck_coefficient_with_scattering_by_density_of_states_microvolt_per_K": {"300 K": [-562, -366, -182, -16], "600 K": [-638, -440, -243, -51], "900 K": [-673, -474, -276, -79]}, "seebeck_coefficient_by_axis_microvolt_per_K": {"a": {"300 K": [-607, -409, -215, -37], "600 K": [-664, -465, -267, -66], "900 K": [-692, -494, -295, -94]}, "c": {"300 K": [-605, -408, -221, -69], "600 K": [-688, -490, -293, -100], "900 K": [-718, -519, -321, -119]}}, "conductivity_over_relaxation_time_1e18_per_ohm_m_s": {"300 K": [0.015, 0.15, 1.4, 11], "600 K": [0.012, 0.12, 1.2, 8.8], "900 K": [0.0095, 0.094, 0.92, 7.1]}, "conductivity_over_relaxation_time_by_axis_1e18_per_ohm_m_s": {"a": {"300 K": [0.018, 0.18, 1.7, 12], "600 K": [0.014, 0.14, 1.4, 9.7], "900 K": [0.011, 0.11, 1.0, 7.7]}, "c": {"300 K": [0.0092, 0.091, 0.86, 8.2], "600 K": [0.008, 0.08, 0.79, 7.0], "900 K": [0.0069, 0.069, 0.68, 5.9]}}, "undoped_seebeck_coefficient_microvolt_per_K": {"900 K": 141}, "undoped_seebeck_coefficient_with_scattering_by_density_of_states_microvolt_per_K": {"900 K": -334}, "undoped_seebeck_coefficient_by_axis_microvolt_per_K": {"a": {"900 K": null}, "c": {"900 K": 280}}, "undoped_conductivity_over_relaxation_time_1e18_per_ohm_m_s": {"900 K": 0.00019}, "undoped_conductivity_over_relaxation_time_by_axis_1e18_per_ohm_m_s": {"a": {"900 K": 0.0002}, "c": {"900 K": 0.00016}}, "undoped_carriers_of_each_sign_per_cm3": {"900 K": 9100000000000000.0}, "fermi_level_above_the_conduction_band_bottom_eV": {"300 K": [-0.12, -0.06, 0.01, 0.13], "600 K": [-0.29, -0.18, -0.05, 0.12], "900 K": [-0.49, -0.31, -0.13, 0.09]}, "conductivity_mass_in_electron_masses": {"300 K": [1.9, 1.9, 2.0, 2.6], "600 K": [2.3, 2.3, 2.4, 3.2], "900 K": [3.0, 3.0, 3.1, 4.0]}, "seebeck_mass_in_electron_masses": {"300 K": [2.4, 2.4, 2.4, 1.5], "600 K": [2.0, 1.9, 1.9, 1.3], "900 K": [1.6, 1.6, 1.6, 1.2]}, "highest_power_factor_over_relaxation_time_1e10_W_per_m_K2_s": {"300 K": 7.3, "600 K": 11, "900 K": 11}, "doping_at_that_power_factor_per_cm3": {"300 K": 2e+20, "600 K": 3e+20, "900 K": 4e+20}, "seebeck_coefficient_at_that_power_factor_microvolt_per_K": {"300 K": -164, "600 K": -187, "900 K": -191}, "gap_of_these_bands_eV": 1.78}, "structure": {"cell": {"a": 11.742, "c": 13.084}, "sites": [["Bi", "18f", 0.0562, 0.2656, 0.1986], ["Sc", "3a", 0, 0, 0], ["Sc", "3b", 0, 0, 0.5], ["S", "18f", 0.0297, 0.1985, 0.3957], ["S", "18f", 0.0323, 0.1896, 0.8828]], "relaxed_in": "r²SCAN+rVV10", "starting_structure": "a calculated one from the Alexandria database"}, "ground_state": {"method": "r²SCAN+rVV10", "program": "dft", "energy_above_hull_meV_per_atom": 62, "magnetic_order": "none"}, "notes_on_the_results": {"notes": ["The bands are r²SCAN's, corrected by a fit to HSE06's own levels at 34 k-points. Near the edges the fit misses a point that is left out of it by about 5 meV, on average.", "The bands have a gap of 1.78 eV, against a gap of 1.45 eV in r²SCAN with spin–orbit coupling.", "Within 0.3 eV of their bottom, the conduction bands have minima at a point near k = (0, 0, 0.44) (2 valleys). Here k is in the reciprocal axes of the conventional cell. Valleys with a barrier of under 15 meV between them count as one. Where two bands cross, the interpolation can make the crossing look like a valley.", "The sums count the calculated bands' states within 1.2 eV of the band edges, with BoltzTraP2's limit on the Fermi function's argument (fd._FD_XMAX) set to 60. For the second set, our script finds the mean squared velocity at each energy in bins of 0.005 meV, on up to eight randomly shifted k-meshes.", "BoltzTraP2 interpolated the bands from 2,647 k-points that symmetry leaves distinct, and misses further points near the edges by about 1 meV. The crystal's lattice planes lie up to 8.0 Å apart, so each k-point near a band edge was put on a line of 16 across the zone, at right angles to those planes. As a check, the sums were repeated with lines of half as many, with other random shifts. That changes the given tables of Seebeck coefficients and conductivities by 5% or less, with a coefficient's size taken as at least 86 μV/K and at most 500. Any that it changes by over 5%, or doesn't give, is null, as is an axis's coefficient wherever its conductivity is. So is any mass or power factor that rests on one, or itself changes by over 10%, or whose best doping isn't settled.", "The undoped values hang on the gap, and the coefficient above all on the assumption that electrons and holes have the same relaxation time. At 900 K the two sets disagree even in its sign, so the bands alone don't settle it. At 900 K they hold only for a perfect crystal, since a real one's defects can outnumber so few carriers. At 300 and 600 K so few carriers cross the gap that they aren't given."]}, "run_times": {"this_property": ["r²SCAN single point, 2 runs (20 atoms): 5 s (3×3×3 k-mesh) and 9 s (81 k-points) on 4 vCPUs (AMD EPYC 9R45).", "r²SCAN single point with band energies (20 atoms, 3×3×3 k-mesh, bands at 48 k-points): 3 s on one H100 GPU.", "r²SCAN single point with band energies, 2 runs (20 atoms, 3×3×3 k-mesh): 13 s (bands at 19 k-points) and 81 s (bands at 31 k-points) on 4 vCPUs (AMD EPYC).", "r²SCAN+SOC single point with band energies, 39 runs (20 atoms, 3×3×3 k-mesh): from 12 s (bands at 15 k-points) to 5.9 min (bands at 77 k-points) on 16 vCPUs, summing to 1.8 h.", "Gaussian-process model of a hybrid's correction to the bands, 3 runs: 2 to 3 s each on 4 vCPUs (Intel Xeon), summing to 8 s.", "HSE06+SOC single point with band energies, 3 runs (20 atoms, 2×2×2 k-mesh, light settings): from 1.8 min to 2.1 min (both of those: bands at 9 k-points) on 32 vCPUs (AMD EPYC), summing to 5.8 min.", "BoltzTraP2, band interpolation and Boltzmann transport, 2 runs (20 atoms, 16 bands): 37 s (1,227 irreducible k-points) and 91 s (2,647 irreducible k-points) on 4 vCPUs (Intel Xeon).", "BoltzTraP2, band interpolation and search for valleys (20 atoms, 16 bands, 204 irreducible k-points): 4 s on 4 vCPUs (Intel Xeon).", "Together these used 33 vCPU-hours and 3 s of an H100."]}}